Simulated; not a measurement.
{"formula": "Rb3K2BaBr6", "space_group": "C2/m", "property": "Bader charges", "method": {"name": "r²SCAN+rVV10, with Bader's analysis of the density", "program": "our DFT code", "known_error": "In our tests on over 100 crystals, our DFT code's and VASP's mean charges of an element differed by 0.01 e in the median, and by about 0.3 e at most, in perchlorates, where our DFT code's match a calculation with all the electrons."}, "notes": ["Sites are numbered by element in the order of the structure's list, and are given only where an element's atoms differ by 0.05 e or more.", "A Bader charge is not an oxidation state: in a salt it's usually smaller, and in an alloy it also counts how the atoms share the space.", "Our own script averages the atoms' charges, and gives any maximum of the density on a bond between two like atoms of a non-metal or metalloid to those atoms.", "Electrons between the atoms, as in an electride, count as an atom's unless the density has a maximum there."], "values": {"mean_charges_e": {"Rb": 0.81, "K": 0.83, "Ba": 1.29, "Br": -0.89}, "charges_of_unlike_sites_e": {"Br1": -0.88, "Br2": -0.87, "Br3": -0.93}, "mean_basin_volumes_Å3": {"Rb": 30.3, "K": 22.7, "Ba": 32.8, "Br": 48.6}}, "structure": {"cell": {"a": 20.886, "b": 4.618, "c": 9.847, "beta": 104.1}, "sites": [["Rb", "2a", 0, 0, 0], ["Rb", "4i", 0.332, 0, 0.6701], ["K", "4i", 0.3319, 0, 0.1615], ["Ba", "2c", 0, 0, 0.5], ["Br", "4i", 0.1613, 0, 0.5896], ["Br", "4i", 0.1694, 0, 0.0759], ["Br", "4i", 0.4972, 0, 0.2539]], "relaxed_in": "r²SCAN+rVV10", "starting_structure": "a calculated one from the Alexandria database"}, "ground_state": {"method": "r²SCAN+rVV10", "program": "our DFT code", "energy_above_hull_meV_per_atom": 57, "magnetic_order": "none"}, "notes_on_the_results": {"notes": ["The remaining notes are on the crystal's structure and ground state.", "The ground state's Fermi level lies about 0.7 eV above a gap of about 4.7 eV, with 1 electron between them for every 12 atoms."]}, "run_times": {"this_property": ["Our DFT code, r²SCAN+rVV10 single point with Bader charges (12 atoms, 192 k-points): 33 s on 16 vCPUs (Intel Xeon)."]}}